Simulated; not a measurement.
{"formula": "CrSb2O2Se3", "space_group": "I4/mmm", "property": "magnetic moments under pressure", "method": {"name": "r²SCAN, from cells of slightly less and more volume with the shape and atoms relaxed, at 0 K", "program": "dft", "known_error": "In our tests of r²SCAN on three strongly magnetic metals, the net moment's fall with pressure was within 12% of the measured one in two of them, but three times too small in YFe₂, and in 29 crystals whose d ln m/d ln V was 1 or more, another meta-GGA found no magnetic order in half, and typically differed by a factor of two in the rest."}, "notes": ["The values leave out spin–orbit coupling.", "The remaining notes are on the crystal's structure and ground state.", "Without a U, r²SCAN can turn an insulating sulfide or selenide with moments into a metal, as r²SCAN did GaV₄S₈ in our tests, though most such metals had no gap in HSE06 either.", "r²SCAN can give a metal moments that are too large, or that the real one lacks, and can choose the wrong order."], "caution": "Some of these results are doubtful; see the notes after them.", "values": {"log_moment_slope_with_log_volume": 0.44, "hydrostatic_bulk_modulus_GPa": 85.5}, "structure": {"cell": {"a": 3.708, "c": 20.84}, "sites": [["Cr", "2a", 0, 0, 0], ["Sb", "4e", 0, 0, 0.3113], ["O", "4d", 0, 0.5, 0.25], ["Se", "2b", 0, 0, 0.5], ["Se", "4e", 0, 0, 0.1193]], "relaxed_in": "r²SCAN", "starting_structure": "a calculated one, made by putting other elements into a structure from the Materials Project or the Crystallography Open Database and relaxing it with the learned potential PET-OMat"}, "ground_state": {"method": "r²SCAN", "program": "dft", "energy_above_hull_meV_per_atom": 373, "magnetic_order": "antiferromagnetic"}, "notes_on_the_results": {"notes": ["With 2% less and more volume (steps of 0.02 in ln V), and the shape and atoms relaxed, in the same magnetic order, the pressure changes by +1.79 and −1.63 GPa, which is a bulk modulus of 85.5 GPa. Each 1% of volume changes a by 0.31% and c by 0.38%.", "The integral of the spin density's size, which is 0.46 μB per atom, changes by −0.85% when squeezed and by +0.91% when stretched, so d ln m/d ln V is 0.44.", "Its elastic constants didn't settle whether the structure is mechanically stable, and these results are for it with its symmetry kept.", "The remaining notes are on the crystal's structure and ground state.", "In its magnetic order, a distortion strains the crystal by up to 0.4% and shifts atoms by up to 0.03 Å, which is averaged out in the structure that is given."]}, "run_times": {"this_property": ["r²SCAN relaxation in a fixed cell, 8 runs (32 atoms, 160 k-points, spin-polarised): from 1.9 min to 2.9 min (both of those: 4 steps) on 16 vCPUs (AMD EPYC), summing to 19 min."]}}